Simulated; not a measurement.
{"formula": "CeHf7O16", "space_group": "P-1", "property": "surface energy and band edges", "of": {"face": "(1 1 -3)", "termination": "4 O, with 4 O at 0.40 Å and 3 O at 0.57 Å beneath it as cut"}, "method": {"name": "r²SCAN on a slab", "program": "dft", "known_error": "In our r²SCAN tests on ten faces, ionisation energies were 0.8 eV too low on average and up to 1.7 (MgO and ZnO), and seven faces' affinities 0.4 eV off on average and up to 1.2; the surface energy is untested."}, "notes": ["The band edges are the crystal's own, and leave out the face's states in the gap.", "The cut breaks 12.2 Hf–O (2.02 to 2.28 Å) and 1.1 Ce–O (2.32 Å) bonds per nm², for the two new faces together.", "The slab is bare and stoichiometric. A learned potential (PET-OMat) chose its cut and starting positions, from which r²SCAN relaxed it, with its middle held. A reconstruction may have been missed.", "The values leave out spin–orbit coupling.", "The remaining notes are on the crystal's structure and ground state.", "The gap in r²SCAN is typically 20 to 30% too narrow, by our tests."], "structure": {"cell": {"a": 8.584, "b": 8.612, "c": 9.554, "alpha": 110.58, "beta": 107.66, "gamma": 105.43}, "sites": [["Ce", "2i", 0.1283, 0.1184, 0.2786], ["Hf", "2i", 0.1264, 0.6138, 0.7828], ["Hf", "2i", 0.1665, 0.9082, 0.5343], ["Hf", "2i", 0.1692, 0.4147, 0.0368], ["Hf", "2i", 0.3324, 0.5979, 0.4696], ["Hf", "2i", 0.3392, 0.0962, 0.9654], ["Hf", "2i", 0.3753, 0.3843, 0.7178], ["Hf", "2i", 0.3787, 0.8784, 0.215], ["O", "2i", 0.086, 0.6326, 0.3987], ["O", "2i", 0.0994, 0.1407, 0.9066], ["O", "2i", 0.1112, 0.6467, 0.0144], ["O", "2i", 0.1116, 0.1478, 0.5237], ["O", "2i", 0.1328, 0.3654, 0.2395], ["O", "2i", 0.1457, 0.8486, 0.7405], ["O", "2i", 0.2375, 0.4476, 0.8582], ["O", "2i", 0.2383, 0.9346, 0.356], ["O", "2i", 0.2625, 0.5519, 0.6414], ["O", "2i", 0.275, 0.0464, 0.137], ["O", "2i", 0.3675, 0.1541, 0.7632], ["O", "2i", 0.3691, 0.6546, 0.2631], ["O", "2i", 0.3919, 0.8456, 0.9838], ["O", "2i", 0.3981, 0.3623, 0.4954], ["O", "2i", 0.4131, 0.8728, 0.6079], ["O", "2i", 0.4131, 0.3733, 0.1085]], "relaxed_in": "r²SCAN", "starting_structure": "an ordered model of a disordered alloy, made by putting other elements into a structure from the Materials Project or the Crystallography Open Database and relaxing it with the learned potential PET-OMat", "slab": {"atoms": 288, "thickness_A": 19.0, "surface_cell": {"a": 13.68, "b": 14.75, "gamma": 63.4}}}, "values": {"surface_energy_J_per_m2": 1.16, "ionisation_energy_eV": 7.07, "electron_affinity_eV": 4.76, "gap_at_face_eV": 1.95, "filled_surface_states_above_valence_top_eV": 0.36, "tensile_surface_stress_averaged_over_directions_N_per_m": 3.5, "outer_atoms_move_out_from_slab_middle_A": {"O": -0.01}}, "ground_state": {"method": "r²SCAN", "program": "dft", "energy_above_hull_meV_per_atom": 33, "magnetic_order": "none"}, "notes_on_the_results": {"notes": ["HSE06 wasn't run on this slab, and so gives no band edges, but it gives the crystal a gap of 3.83 eV."]}, "run_times": {"this_property": ["The learned potential PET-OMat, first guess at the structure, which DFT may not use (48 atoms): 19 s on 4 vCPUs (AMD EPYC).", "The learned potential PET-OMat, screening and relaxations of candidate slabs, 4 runs: from 2.2 min (at most 128 atoms, 1 face) to 9.7 min (at most 200 atoms, 7 faces) on 16 vCPUs (AMD EPYC), summing to 21 min.", "r²SCAN relaxation in a fixed cell, 2 runs (4 k-points, cell with vacuum): 76 min (192 atoms, 8 steps) and 3.7 h (288 atoms, 6 steps) on 32 vCPUs.", "r²SCAN relaxation in a fixed cell, 4 runs (4 k-points, cell with vacuum): from 13 min (96 atoms, 7 steps) to 51 min (144 atoms, 10 steps) on 16 vCPUs (AMD EPYC), summing to 1.9 h.", "r²SCAN single point (192 atoms, 4 k-points, cell with vacuum): 39 s on one H100 GPU.", "r²SCAN single point, 9 runs: from 23 s (48 atoms, 32 k-points) to 49 min (144 atoms, 9 k-points, cell with vacuum) on 16 vCPUs, summing to 1.8 h.", "r²SCAN single point (288 atoms, 4 k-points, cell with vacuum): 34 min on 32 vCPUs (AMD EPYC).", "r²SCAN single point with band energies (288 atoms, 4 k-points, bands at 14 k-points, cell with vacuum): 78 min on 32 vCPUs (AMD EPYC).", "r²SCAN single point with band energies, 4 runs: from 33 s (48 atoms, 18 k-points, bands at 1 k-point) to 61 min (144 atoms, 9 k-points, bands at 20 k-points, cell with vacuum) on 16 vCPUs (AMD EPYC), summing to 82 min.", "HSE06 single point with band energies (48 atoms, 3×3×3 k-mesh, bands at 6 k-points): 22 min on 32 vCPUs (AMD EPYC).", "HSE06 single point (96 atoms, 4 k-points, cell with vacuum): 8.5 h on 32 vCPUs (AMD EPYC).", "Together these used 586 vCPU-hours and 39 s of an H100.", "These runs were for 3 cuts of its faces together."]}}